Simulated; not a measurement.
{"formula": "Sc2TiZnC", "space_group": "P4/mmm", "property": "a calculation that gave no result", "of": {"calculation": "magnetocrystalline anisotropy", "settings": {"functional": "r2SCAN", "self-consistent": false}}, "method": {"name": "magnetocrystalline anisotropy, for the crystal as relaxed in r²SCAN", "program": "dft"}, "caution": "The crystal's structure or ground state is in some doubt; see the notes after the results.", "structure": {"cell": {"a": 4.474, "c": 4.185}, "sites": [["Sc", "2e", 0, 0.5, 0.5], ["Ti", "1a", 0, 0, 0], ["Zn", "1c", 0.5, 0.5, 0], ["C", "1b", 0, 0, 0.5]], "relaxed_in": "r²SCAN", "starting_structure": "a calculated one from the Alexandria database"}, "ground_state": {"method": "r²SCAN", "program": "dft", "energy_above_hull_meV_per_atom": 81, "magnetic_order": "antiferromagnetic"}, "notes_on_the_results": {"notes": ["The anisotropy is not settled, since the spins' response to spin–orbit coupling could not be solved.", "The remaining notes are on the crystal's structure and ground state.", "Only some starts reach its moments, and DFT often gives such a metal moments that the real one lacks, so this one's may not be real."]}, "run_times": {"this_calculation": ["r²SCAN single point with force-theorem magnetic anisotropy, stopped by an error (10 atoms, 250 k-points, spin-polarised): 27 s on 16 vCPUs (Intel Xeon)."]}}